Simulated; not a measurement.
{"formula": "RbLiSeF6", "space_group": "P312", "property": "spin–orbit splittings at the band edges", "method": {"name": "r²SCAN with spin–orbit coupling", "program": "dft", "known_error": "In our tests on 11 semiconductors with no atom heavier than tellurium, r²SCAN's split-off energies were typically 5% under the measured ones (in Carrier and Wei, arXiv:cond-mat/0403409), while its gaps are usually too narrow, and its spin splittings have had only one test against measurement (Sakano et al., arXiv:1205.3005)."}, "notes": ["The bands, and so the gap, were made self-consistent with spin–orbit coupling, with no atom moved.", "Coordinates of k are in the reciprocal axes of the conventional cell.", "The remaining notes are on the crystal's structure and ground state.", "The gap of a halide in r²SCAN is typically 25 to 35% too narrow, by our tests."], "caution": "Some of these results are doubtful; see the notes after them.", "structure": {"cell": {"a": 5.294, "c": 6.139}, "sites": [["Rb", "1a", 0, 0, 0], ["Li", "1d", "1/3", "2/3", 0.5], ["Se", "1f", "2/3", "1/3", 0.5], ["F", "6l", 0.3843, 0.013, 0.6799]], "relaxed_in": "r²SCAN", "starting_structure": "a calculated one from the Alexandria database"}, "values": {"r²SCAN_gap_without_the_coupling_eV": 4.7, "r²SCAN_gap_with_the_coupling_eV": 4.65, "valence_top_at": "near k = (0.67, −0.33, 0.25)", "conduction_bottom_at": "near k = (0.02, 0, 0.5)", "valence_spin_splitting_meV": 1, "conduction_spin_splitting_meV": 5, "conduction_spin_splitting_coefficient_α_eV_Å": 0.09}, "ground_state": {"method": "r²SCAN", "program": "dft", "energy_above_hull_meV_per_atom": 100, "magnetic_order": "none"}, "notes_on_the_results": {"notes": ["Without the coupling, the conduction edge at A has three levels within 708 meV. With it, the second pair of levels there lies 662 meV higher than the first, and the third 891 meV higher. The closest fit to one threefold level has a split-off energy of 395 meV. That doesn't count as a value, since levels so far apart may be unrelated, and fit by chance.", "Without the coupling, the valence edge isn't a threefold level that lies clear of the other bands, so it gets no split-off energy.", "Spins at the valence edge: the band's two branches lie 1.1 meV apart. The edge is a valley away from the k-points at which time reversal makes them meet, so it has no linear coefficient.", "Spins at the conduction edge: the band's two branches lie 5.3 meV apart. The edge lies 0.029 Å⁻¹ from A, where time reversal makes them meet, and under 1 meV lower than the band there. Near A they part by 2αk, with a linear coefficient α of 0.09 eV Å across [0 0 1] and next to nothing along it. The spins point towards the point or away from it, in a radial pattern. Their component along any one axis makes up at most 50% of their squared length, with each direction of k weighted by its splitting squared. Rashba's pattern makes up 0% of the spins' squared length, with the same weights."]}, "run_times": {"this_property": ["r²SCAN+SOC single point with band energies (9 atoms, 81 k-points, with a search for the band edges over many further k-points): 17 s on 16 vCPUs (Intel Xeon)."]}}